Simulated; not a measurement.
{"formula": "La6P2NTe3", "space_group": "C2/m", "property": "plasma frequency and Fermi velocity", "method": {"name": "r²SCAN+rVV10", "program": "The DFT code and BoltzTraP2 26.3.1", "known_error": "In our tests on 28 metals, its plasma frequencies missed the measured ones by 13% in the median and were mostly too high, most of all in the magnets Fe and FeSn, at 1.7 and 2.6 times the measured."}, "notes": ["BoltzTraP2 interpolated the bands from 185 irreducible k-points. The sums over the Fermi surface are at 300 K, without spin–orbit coupling. The plasma frequency is Drude's, unscreened. All electrons are taken to have one mean free path λ, which isn't calculated. Correlations that make electrons heavier are left out."], "values": {"plasma_frequency_eV": 2.98, "rms_fermi_velocity_1e5_m_per_s": 4.55, "resistivity_times_mean_free_path_1e-16_ohm_m2": 26.2, "lowest_plasma_frequency_eV": 2.02, "highest_plasma_frequency_eV": 3.36, "resistivity_times_mean_free_path_along_best_axis_1e-16_ohm_m2": 20.6, "resistivity_times_mean_free_path_along_worst_axis_1e-16_ohm_m2": 53.4}, "structure": {"cell": {"a": 7.353, "b": 12.695, "c": 7.764, "beta": 108.44}, "sites": [["La", "4i", 0.2437, 0, 0.7884], ["La", "8j", 0.2235, 0.1556, 0.204], ["P", "4g", 0, 0.3343, 0], ["N", "2a", 0, 0, 0], ["Te", "2d", 0, 0.5, 0.5], ["Te", "4h", 0, 0.1745, 0.5]], "relaxed_in": "r²SCAN+rVV10", "starting_structure": "a calculated one from the Alexandria database"}, "ground_state": {"method": "r²SCAN+rVV10", "program": "dft", "energy_above_hull_meV_per_atom": 70, "magnetic_order": "none"}, "notes_on_the_results": {"notes": ["The plasma frequency is 3.36 eV along a, 3.35 along b and 2.02 normal to the ab plane, with a root mean square of 2.98. On their own k-mesh, these sums have 0.47 states per eV and atom at the Fermi level.", "The resistivity times λ is 20.6 × 10⁻¹⁶ Ω m² along b, 21.1 along a and 53.4 normal to the ab plane, with a harmonic mean of 26.2."]}, "run_times": {"this_property": ["r²SCAN+rVV10 single point with band energies, 3 runs (12 atoms, 135 k-points): from 22 s (bands at 75 k-points) to 32 s (bands at 320 k-points) on 16 vCPUs (AMD EPYC), summing to 77 s.", "BoltzTraP2, band interpolation and Boltzmann transport, 2 runs (12 atoms, 4 bands): 2 s (75 irreducible k-points) and 2 s (185 irreducible k-points) on 4 vCPUs (Intel Xeon).", "Together these used 21 vCPU-minutes."]}}